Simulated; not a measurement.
{"material": "amorphous Al₂Mg₂O₅ on monolayer MoTe₂", "family": "amorphous insulators on monolayer channels", "design": {"channel": "MoTe2", "host": "Al", "guest": "Mg", "share": 0.5, "nitrogen": 0}, "what": "one cell of amorphous Al₂Mg₂O₅", "formula": "Al28Mg28O70", "method": "Quenched from the melt with the learned potential PET-MAD, which also gave the vibrations, and relaxed with its cell in r²SCAN (our DFT code). The gap with vibrations is from one snapshot, so its difference from the gap at rest is noisy. A gap is at Γ. It passes over one filled level for every 20 anions, and up to as many empty ones that are spread over fewer than ten atoms. The optical permittivity is from r²SCAN in VASP.", "check_against_measurements": {"summary": "This method failed its check, against 20 barriers for holes by photoemission on MoS₂ and WS₂ of one or more layers. A change of insulator was 1.31 eV off (root mean square), where 0.5 was allowed and predicting no change gives 1.28. The values were 1.0 eV off, and the worst, one each of TiO₂ and ZnO, 2.5 eV. Three changes of channel on silica were 0.95 eV off, against 0.57. Six conduction edges by internal photoemission were from 0.4 eV too low to 1.4 eV too high. These figures are from before hydrogen was tethered to the anions in the melt. The channel's gap, which the barrier for electrons subtracts, is unchecked, as are the density, the permittivity and the bonds.", "properties": {}}, "caveats": ["By our own rule, a cell is partly crystallised if its cations' strongest Bragg peak is over half a perfect crystal's. Glassy ones have 0.15 to 0.4 of it, and some lie between.", "The hybrid's gaps of these glasses can miss those of real films by about 2 eV either way. Silica's is 9.9 eV against a measured 8.9 (Afanas'ev and Stesmans, 2000)."], "quench_ps": 14.7, "partly_crystallised": false, "density_g_cm3": 2.804, "optical_permittivity_zz": 2.65, "gap_ev": {"r2scan": 3.911, "hse06": 4.979, "dielectric_dependent_pbe0": 6.955, "dielectric_dependent_pbe0_with_vibrations": 6.565}, "cations": {"Al": {"anions_around": 4.107, "median_bond_angstrom": 1.77}, "Mg": {"anions_around": 4.643, "median_bond_angstrom": 2.029}}, "largest_force_left_ev_angstrom": 0.03, "structure_from_learned_potential": {"lattice_angstrom": [[11.466, 0.0, 0.0], [0.0, 11.466, 0.0], [0.0, 0.0, 11.466]], "sites_fractional": [["O", 0.3657, 0.0358, 0.9781], ["Mg", 0.3075, 0.4887, 0.851], ["O", 0.4696, 0.4716, 0.9101], ["Al", 0.8677, 0.0816, 0.7422], ["O", 0.7685, 0.1913, 0.7019], ["O", 0.9174, 0.6797, 0.8644], ["O", 0.1411, 0.6561, 0.4823], ["O", 0.6153, 0.5985, 0.5273], ["Al", 0.8922, 0.9456, 0.5671], ["Al", 0.7301, 0.0184, 0.3371], ["O", 0.8079, 0.2693, 0.067], ["O", 0.5691, 0.6328, 0.7662], ["O", 0.8699, 0.514, 0.1015], ["O", 0.5296, 0.8991, 0.0833], ["Mg", 0.8602, 0.2182, 0.2281], ["O", 0.0776, 0.2884, 0.0222], ["Al", 0.7121, 0.5086, 0.1129], ["O", 0.3957, 0.5143, 0.3915], ["Al", 0.8544, 0.93, 0.1082], ["Al", 0.8354, 0.1325, 0.0063], ["Al", 0.2141, 0.0007, 0.962], ["Mg", 0.5889, 0.9855, 0.5281], ["Mg", 0.491, 0.6489, 0.4331], ["Mg", 0.4198, 0.7537, 0.1389], ["Al", 0.5419, 0.6075, 0.9159], ["Al", 0.2268, 0.3272, 0.0492], ["O", 0.433, 0.7101, 0.9632], ["Al", 0.3178, 0.1005, 0.4858], ["Mg", 0.9688, 0.646, 0.5318], ["Al", 0.7061, 0.7166, 0.5486], ["O", 0.7368, 0.8042, 0.0991], ["O", 0.6052, 0.4005, 0.1023], ["O", 0.825, 0.9257, 0.2618], ["O", 0.1606, 0.0819, 0.841], ["Al", 0.353, 0.8539, 0.5983], ["O", 0.6754, 0.5973, 0.9937], ["O", 0.5357, 0.2171, 0.9912], ["O", 0.2432, 0.6463, 0.8132], ["O", 0.616, 0.8318, 0.6093], ["Al", 0.4149, 0.1681, 0.9154], ["Mg", 0.1919, 0.6328, 0.6515], ["O", 0.2126, 0.1148, 0.5918], ["O", 0.0389, 0.5358, 0.6516], ["O", 0.9225, 0.0782, 0.1215], ["Al", 0.8231, 0.406, 0.5136], ["Al", 0.3711, 0.2194, 0.2897], ["Mg", 0.2655, 0.6268, 0.369], ["Mg", 0.8364, 0.6952, 0.0137], ["O", 0.95, 0.8406, 0.0349], ["Mg", 0.9027, 0.5471, 0.7541], ["O", 0.1148, 0.8886, 0.3209], ["O", 0.745, 0.0097, 0.0096], ["O", 0.3473, 0.9062, 0.2115], ["Mg", 0.9257, 0.379, 0.0117], ["O", 0.6566, 0.8308, 0.8575], ["Mg", 0.5953, 0.2287, 0.1696], ["O", 0.2517, 0.2993, 0.2108], ["O", 0.5985, 0.9444, 0.3578], ["Mg", 0.2602, 0.2006, 0.7416], ["Mg", 0.6068, 0.4955, 0.6606], ["O", 0.0762, 0.634, 0.0701], ["Mg", 0.068, 0.1598, 0.1404], ["Al", 0.9889, 0.5772, 0.1808], ["Mg", 0.767, 0.1888, 0.5227], ["O", 0.2507, 0.4729, 0.0201], ["O", 0.8261, 0.689, 0.6398], ["O", 0.5127, 0.7289, 0.2824], ["O", 0.1111, 0.2897, 0.7047], ["Al", 0.6526, 0.8864, 0.9995], ["O", 0.4077, 0.9774, 0.5191], ["O", 0.4112, 0.825, 0.7423], ["O", 0.3817, 0.2363, 0.4521], ["O", 0.5942, 0.1536, 0.539], ["O", 0.2033, 0.8575, 0.6287], ["O", 0.7485, 0.7449, 0.4037], ["Mg", 0.8151, 0.7869, 0.7793], ["O", 0.9133, 0.1333, 0.8755], ["O", 0.6448, 0.3473, 0.8209], ["O", 0.5102, 0.3094, 0.3058], ["Al", 0.203, 0.5694, 0.1239], ["Al", 0.5545, 0.2845, 0.4605], ["O", 0.8304, 0.9375, 0.7102], ["O", 0.1732, 0.0344, 0.1087], ["Al", 0.5671, 0.3616, 0.9539], ["O", 0.7018, 0.3377, 0.4515], ["O", 0.8744, 0.5288, 0.4422], ["O", 0.9164, 0.6738, 0.2679], ["O", 0.7815, 0.4446, 0.6605], ["Mg", 0.5624, 0.2339, 0.6943], ["Al", 0.4275, 0.0029, 0.1172], ["Al", 0.7948, 0.612, 0.3446], ["O", 0.2653, 0.0897, 0.3389], ["Mg", 0.1355, 0.9984, 0.6925], ["Al", 0.2126, 0.9733, 0.2461], ["Al", 0.1277, 0.4155, 0.6173], ["Al", 0.1273, 0.3541, 0.3122], ["O", 0.9091, 0.3814, 0.8451], ["O", 0.5114, 0.3678, 0.5909], ["O", 0.6856, 0.5503, 0.2575], ["Mg", 0.9503, 0.832, 0.3256], ["Al", 0.3239, 0.763, 0.8645], ["O", 0.3651, 0.7584, 0.4767], ["O", 0.4265, 0.1653, 0.7645], ["Al", 0.5621, 0.7844, 0.7457], ["O", 0.2965, 0.2681, 0.9261], ["O", 0.9673, 0.8336, 0.5004], ["Mg", 0.0622, 0.7511, 0.9471], ["Mg", 0.0591, 0.2046, 0.5545], ["O", 0.1529, 0.3604, 0.4676], ["Al", 0.7872, 0.3323, 0.767], ["Mg", 0.0489, 0.2382, 0.8555], ["O", 0.2115, 0.8511, 0.926], ["O", 0.9831, 0.0621, 0.6305], ["Mg", 0.6628, 0.8057, 0.2598], ["Mg", 0.3564, 0.4048, 0.5201], ["O", 0.7892, 0.0216, 0.4819], ["O", 0.2947, 0.6541, 0.2015], ["Mg", 0.4416, 0.8732, 0.3568], ["Mg", 0.1371, 0.8238, 0.4754], ["Mg", 0.5226, 0.4735, 0.2707], ["O", 0.2688, 0.466, 0.6582], ["O", 0.7163, 0.1543, 0.2759], ["O", 0.1091, 0.4934, 0.2391], ["O", 0.4499, 0.1297, 0.1929], ["O", 0.0176, 0.2585, 0.2704], ["O", 0.9142, 0.284, 0.5226]]}, "structure_after_r2scan": {"lattice_angstrom": [[11.756, 0.179, -0.217], [0.179, 11.756, -0.029], [-0.217, -0.029, 10.959]], "sites_fractional": [["O", 0.367, 0.0339, 0.9702], ["Mg", 0.3103, 0.4838, 0.8539], ["O", 0.4724, 0.4679, 0.9099], ["Al", 0.8773, 0.0856, 0.735], ["O", 0.7875, 0.2001, 0.6898], ["O", 0.9108, 0.6927, 0.8733], ["O", 0.1425, 0.6599, 0.4886], ["O", 0.6162, 0.5878, 0.5118], ["Al", 0.8949, 0.9441, 0.558], ["Al", 0.7251, 0.0152, 0.3374], ["O", 0.834, 0.2666, 0.0884], ["O", 0.5657, 0.6306, 0.7646], ["O", 0.8675, 0.515, 0.1021], ["O", 0.5532, 0.917, 0.0878], ["Mg", 0.8722, 0.2199, 0.2673], ["O", 0.08, 0.2858, 0.0271], ["Al", 0.7129, 0.4925, 0.1144], ["O", 0.396, 0.5273, 0.4206], ["Al", 0.8571, 0.9316, 0.1127], ["Al", 0.8451, 0.1339, 0.0173], ["Al", 0.2186, 0.9999, 0.9542], ["Mg", 0.5921, 0.9868, 0.5329], ["Mg", 0.4827, 0.6657, 0.4423], ["Mg", 0.404, 0.7425, 0.1479], ["Al", 0.5354, 0.6022, 0.9189], ["Al", 0.2244, 0.3238, 0.0485], ["O", 0.4355, 0.7091, 0.9709], ["Al", 0.3188, 0.103, 0.488], ["Mg", 0.9704, 0.6488, 0.5197], ["Al", 0.7021, 0.7069, 0.5387], ["O", 0.7489, 0.8073, 0.0848], ["O", 0.6299, 0.3767, 0.093], ["O", 0.8193, 0.9236, 0.2671], ["O", 0.1587, 0.0861, 0.8348], ["Al", 0.3483, 0.8648, 0.6006], ["O", 0.6685, 0.5889, 0.9986], ["O", 0.5317, 0.2144, 0.9724], ["O", 0.2603, 0.643, 0.8109], ["O", 0.6052, 0.8168, 0.5958], ["Al", 0.4064, 0.1659, 0.9079], ["Mg", 0.1879, 0.6178, 0.6572], ["O", 0.2031, 0.1265, 0.5765], ["O", 0.0369, 0.5368, 0.654], ["O", 0.9265, 0.0711, 0.1378], ["Al", 0.8098, 0.4056, 0.4994], ["Al", 0.3735, 0.2194, 0.2867], ["Mg", 0.2688, 0.6354, 0.3801], ["Mg", 0.8146, 0.6743, 0.0098], ["O", 0.9745, 0.8432, 0.0953], ["Mg", 0.8991, 0.5531, 0.7517], ["O", 0.1315, 0.8922, 0.3195], ["O", 0.7585, 0.0122, 0.0024], ["O", 0.3542, 0.9076, 0.1988], ["Mg", 0.9317, 0.3757, 0.0222], ["O", 0.6569, 0.8377, 0.8445], ["Mg", 0.5945, 0.2319, 0.1813], ["O", 0.2548, 0.3, 0.2128], ["O", 0.5938, 0.9519, 0.3535], ["Mg", 0.2466, 0.2104, 0.7336], ["Mg", 0.6068, 0.4898, 0.6581], ["O", 0.0729, 0.6254, 0.0653], ["Mg", 0.0659, 0.153, 0.1415], ["Al", 0.9895, 0.5742, 0.1792], ["Mg", 0.752, 0.1887, 0.5057], ["O", 0.2474, 0.4655, 0.0185], ["O", 0.8225, 0.6871, 0.6362], ["O", 0.5105, 0.739, 0.2867], ["O", 0.0876, 0.2863, 0.6944], ["Al", 0.6621, 0.8976, 0.9905], ["O", 0.4107, 0.9826, 0.527], ["O", 0.4117, 0.8239, 0.7457], ["O", 0.3791, 0.2357, 0.4563], ["O", 0.5909, 0.1556, 0.5467], ["O", 0.205, 0.8778, 0.6294], ["O", 0.7405, 0.7399, 0.3922], ["Mg", 0.8134, 0.795, 0.7728], ["O", 0.9184, 0.1345, 0.8798], ["O", 0.6487, 0.3453, 0.8133], ["O", 0.5015, 0.3152, 0.3094], ["Al", 0.1982, 0.5608, 0.124], ["Al", 0.5368, 0.2788, 0.4685], ["O", 0.8514, 0.9399, 0.7139], ["O", 0.1749, 0.0371, 0.1013], ["Al", 0.5693, 0.3543, 0.9474], ["O", 0.6752, 0.3525, 0.4524], ["O", 0.8704, 0.5256, 0.4407], ["O", 0.9283, 0.6699, 0.2772], ["O", 0.783, 0.4441, 0.6545], ["Mg", 0.5498, 0.2357, 0.7039], ["Al", 0.4377, 0.004, 0.1146], ["Al", 0.8011, 0.616, 0.3355], ["O", 0.28, 0.0871, 0.3312], ["Mg", 0.1312, 0.0151, 0.6768], ["Al", 0.2221, 0.9738, 0.2404], ["Al", 0.1183, 0.4122, 0.6218], ["Al", 0.1344, 0.3483, 0.3097], ["O", 0.9058, 0.3864, 0.8502], ["O", 0.5024, 0.369, 0.5982], ["O", 0.6932, 0.5403, 0.261], ["Mg", 0.9742, 0.8339, 0.2873], ["Al", 0.3245, 0.763, 0.8658], ["O", 0.3565, 0.7721, 0.4736], ["O", 0.4104, 0.1675, 0.7496], ["Al", 0.5579, 0.7784, 0.7414], ["O", 0.2904, 0.2645, 0.9221], ["O", 0.9687, 0.8337, 0.4887], ["Mg", 0.0529, 0.7629, 0.9704], ["Mg", 0.0461, 0.2094, 0.5197], ["O", 0.1517, 0.3678, 0.4692], ["Al", 0.7902, 0.3342, 0.7644], ["Mg", 0.045, 0.2361, 0.8555], ["O", 0.2126, 0.8503, 0.9273], ["O", 0.9791, 0.0669, 0.6102], ["Mg", 0.6529, 0.8143, 0.2475], ["Mg", 0.3474, 0.4065, 0.5288], ["O", 0.7742, 0.0161, 0.4929], ["O", 0.2818, 0.6512, 0.2049], ["Mg", 0.4427, 0.8826, 0.3589], ["Mg", 0.1363, 0.8249, 0.4785], ["Mg", 0.5702, 0.4713, 0.36], ["O", 0.2575, 0.4475, 0.6757], ["O", 0.7212, 0.1573, 0.2946], ["O", 0.104, 0.4801, 0.2313], ["O", 0.4553, 0.1333, 0.1885], ["O", 0.0402, 0.2377, 0.2918], ["O", 0.8893, 0.2779, 0.468]]}, "run_times": ["r²SCAN and HSE06 on the channel in our DFT code, 2 runs (3 to 12 atoms): 17 to 235 s each on 16 vCPUs (AMD EPYC, Intel Xeon).", "melt, quench and vibrations of the glass with PET-MAD, 6 runs (126 atoms): 1,269 to 2,663 s each on 4 vCPUs (AMD EPYC, Intel Xeon).", "r²SCAN relaxation of the glass in our DFT code, 6 runs (126 atoms): 90 to 244 s each on 16 vCPUs (AMD EPYC, Intel Xeon).", "levels of the glass in our DFT code, once with HSE06 and twice with dielectric-dependent PBE0, 6 runs (126 atoms): 185 to 324 s each on 16 vCPUs (AMD EPYC).", "melt and quench of the film with PET-MAD, 16 runs (183 atoms): 3,259 to 4,164 s each on 4 vCPUs (AMD EPYC).", "relaxation of the sheet on the film with PET-MAD and D3, 16 runs (219 atoms): 639 to 955 s each on 4 vCPUs (AMD EPYC).", "r²SCAN+rVV10 relaxation of the stack in our DFT code, 16 runs (219 atoms): 109 to 239 s each on 16 vCPUs (AMD EPYC, Intel Xeon)."]}